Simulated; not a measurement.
{"subject": "Diffusion of one Al adatom at an A step (with a square microfacet) of Ni(111)", "series": ["Adatoms at an A step (with a square microfacet) of Ni(111), in which the adatom changes", "Al adatoms at an A step (with a square microfacet) of metals' close-packed faces, in which the substrate's metal changes"], "substrate": "The cell has Ni₈₀ and one adatom, in 10.05 × 10.36 Å at 90°, and is 24.1 Å high. It was cut from the fcc crystal (a = 3.554 Å in RPBE), with close-packed rows along x, and its lowest 40 atoms are held. The slab is the vicinal (3 2 2) face, whose straight steps have no kinks and lie only four or five rows apart. In RPBE the slab's moments of over 0.3 μB are all parallel. The clean slab was relaxed in each semilocal method, also from one random shake, which found nothing lower by over 0.02 eV. No other reconstruction was tried, whatever the real face does.", "method": {"RPBE": "Plane-wave PAW in the DFT code, with a cutoff of 420 eV (the middle of a smooth one), 3 × 3 k-points centred on Γ, Gaussian smearing of 0.15 eV extrapolated to zero, and a dipole correction. Spin is collinear, with a free moment. Each site and saddle is converged to 0.03 eV/Å on DFT's own forces, and each saddle's DFT curvature along its path is negative or nearly zero, unless a doubt says otherwise. Forces had an SCF tolerance of 1e-6 eV an atom, which is looser than the default. Each energy had the default, and the program's search for lower electronic states. In a magnetic slab that search keeps the order of the slab's moments.", "r²SCAN+rVV10": "Converged in the same way at its own lattice constant (-2.5%), with a cutoff of 510 eV. Its points began at RPBE's, and it had no search of its own for other sites or paths.", "search": "The learned potential PET-OMat-S v1.0.0, corrected to this case's 32 RPBE points, proposed the structures. From 17 unlike places it found 6 sites and traced 4 paths between sites, and 3 exchanges with one surface atom, of which DFT followed the lowest if it came within about 0.6 eV of the hops. Every energy here is DFT's, but which sites a saddle joins, and the stability of each point in other directions, rest on that corrected potential.", "left_out": "The energies have no zero-point or thermal part, and no spin–orbit coupling. The cell is neutral, and the surface has no defects but those named."}, "known_errors": ["Against 5 measured barriers along steps, r²SCAN+rVV10's median error is 35% (0.27 eV), and against 10 measured Ehrlich–Schwoebel barriers it is 0.15 eV (120% of their mean size), with 0.68 eV the worst. PBEsol's are 39% and 136%, and RPBE's 30% and 98%. Always guessing the median measured value would err by 18% and 0.05 eV (44%), so both miss our marks. It was noticed afterwards that one measured descent probably counts from a trap at the step's brink. Counted so, r²SCAN+rVV10's median error falls to 0.10 eV (85%), which still misses. Real steps have kinks, at which descent can be easier. On flat faces, mostly of metals, r²SCAN+rVV10's barriers have a median error of 26% against 87 measurements, which misses our mark of 20%.", "Against 26 measured adsorption energies of metal atoms, nearly all on metals, r²SCAN+rVV10's median error is 26% (0.53 eV; always guessing the measured median gives 15%), and it binds too strongly in 21. That misses our mark of 10%.", "A harder search from other starts, begun on another potential, was made for 7 random cases of this sort (1 slower one had not ended, and may do worse). It changed none of 27 barriers by over 0.03 eV, and 1 more had a value in only one of the searches. Rearranged structures are only met by chance, and it met one over 0.1 eV below the usual search's lowest in none of those cases.", "In 4 random cases at steps, one more layer with a finer k-mesh and more vacuum changed barriers by a mean of 0.02 eV (4% of their mean size) and at most 0.05 eV, and adsorption energies by a mean of 0.01 eV (1% or less of their mean size) and at most 0.01 eV. It changed one case's Ehrlich–Schwoebel barriers by more, from +0.09 to -0.06 eV by a hop, and from -0.07 to -0.16 by exchange. Wider terraces weren't tried. "], "meanings": "An adsorption energy is from the clean slab and the free atom, and is negative where the atom binds. The terrace's hop runs along the step, between the first and second rows behind the edge's own. A barrier for descending counts from the lowest site at the brink, or from the terrace's if the brink has none. An Ehrlich–Schwoebel barrier is the descent's saddle less that of the terrace's hop. In an exchange the adatom takes the place of an atom of the edge, and pushes it out to the step's foot. Exchange on the terrace and along the foot isn't covered, though on some (100) faces it is the terrace's easier move.", "energies_eV": {"barrier for hopping on the terrace": {"RPBE": 0.065, "r²SCAN+rVV10": 0.094}, "barrier for hopping along the step's foot": {"RPBE": 0.369, "r²SCAN+rVV10": 0.391}, "barrier for descending by a hop": {"RPBE": 0.44, "r²SCAN+rVV10": 0.462}, "Ehrlich–Schwoebel barrier, by a hop": {"RPBE": 0.425, "r²SCAN+rVV10": 0.488}, "barrier for descending by exchange": {"RPBE": 0.322, "r²SCAN+rVV10": 0.427}, "Ehrlich–Schwoebel barrier, by exchange": {"RPBE": 0.308, "r²SCAN+rVV10": 0.453}, "energy at the step's foot, from the terrace": {"RPBE": -0.898, "r²SCAN+rVV10": -0.997}, "adsorption energy at the step's foot": {"RPBE": -4.357, "r²SCAN+rVV10": -5.04}}, "rates_per_second": {"about": "At 25, 100, 250 and 400 °C, for crossing one copy of that saddle from the site that its barrier counts from, by transition-state theory with no tunnelling or recrossing. Every method takes RPBE's prefactors, which treat the adatom alone, on a held slab, as a quantum harmonic oscillator. The prefactors haven't been checked against measurements, and an error of 0.1 eV in a barrier changes a rate 49-fold at 25 °C and 5.6-fold at 400 °C.", "hopping on the terrace": {"prefactor": "2.9e12, 2.9e12, 2.9e12, 2.9e12 (from vibrations of 3.8, 3.9 and 8.1 THz at the site, and 5.1 and 8.1 THz across the saddle)", "RPBE": "2.3e11, 3.8e11, 6.8e11, 9.4e11", "r²SCAN+rVV10": "7.4e10, 1.6e11, 3.6e11, 5.7e11"}, "hopping along the step's foot": {"prefactor": "5.8e12, 5.8e12, 5.7e12, 5.7e12 (from vibrations of 5.2, 6.8 and 7.9 THz at the site, and 5.8 and 8.4 THz across the saddle)", "RPBE": "3.4e6, 6.0e7, 1.6e9, 9.8e9", "r²SCAN+rVV10": "1.4e6, 3.0e7, 9.8e8, 6.7e9"}, "descending by a hop": {"prefactor": "3.3e12, 3.3e12, 3.3e12, 3.3e12 (from vibrations of 3.4, 3.8 and 8.1 THz at the site, and 4.3 and 7.7 THz across the saddle)", "RPBE": "1.2e5, 3.7e6, 1.9e8, 1.7e9", "r²SCAN+rVV10": "5.1e4, 1.9e6, 1.2e8, 1.1e9"}, "descending by exchange": {"prefactor": "2.9e12, 2.9e12, 2.9e12, 2.9e12 (assumed to be that for hopping on the terrace, so these rates may be tenfold off or more)", "RPBE": "1.0e7, 1.3e8, 2.3e9, 1.1e10", "r²SCAN+rVV10": "1.7e5, 4.9e6, 2.2e8, 1.8e9"}}, "sites_and_saddles_in_RPBE": {"terrace site": {"nearest_neighbours_A": "3 Ni at 2.37", "distance_beyond_the_edge's_row_A": -2.81, "height_over_the_edge's_row_A": 1.9, "most_displaced_atom_of_the_slab": "Ni, by 0.05 Å", "adatom's_Bader_charge_e": 0.96, "adatom's_Hirshfeld_moment_muB_along_the_top_layer's": -0.02, "change_in_the_work_function_eV": -0.26, "atoms_around_the_adatom_A": "Al 0.00 0.00 0.00; Ni -1.30 -1.07 -1.66; Ni 1.30 -1.07 -1.66; Ni 0.00 1.10 -2.10; Ni 0.00 -3.11 -1.29; Ni 2.51 1.06 -2.08; Ni -2.51 1.06 -2.08; Ni 0.00 -0.77 -3.81"}, "saddle on the terrace": {"energy_over_the_terrace_site_eV": 0.065, "nearest_neighbours_A": "2 Ni at 2.31, 1 Ni at 2.75", "distance_beyond_the_edge's_row_A": -3.19, "height_over_the_edge's_row_A": 1.91, "most_displaced_atom_of_the_slab": "Ni, by 0.09 Å", "adatom's_Bader_charge_e": 0.91, "adatom's_Hirshfeld_moment_muB_along_the_top_layer's": -0.04, "change_in_the_work_function_eV": -0.24, "adatom's_rough_share_of_the_motion_along_the_path": 0.96, "atoms_around_the_adatom_A": "Al 0.00 0.00 0.00; Ni -0.64 -1.50 -1.63; Ni 0.69 0.74 -2.08; Ni -1.82 0.67 -1.95; Ni 1.88 -1.39 -1.54; Ni -0.60 2.82 -2.45; Ni 0.66 -3.52 -1.24; Ni -3.13 -1.43 -1.60; Ni 3.18 0.70 -2.03; Ni 0.66 -1.15 -3.75; Ni -1.87 -3.54 -1.25"}, "site at the brink": {"energy_over_the_terrace_site_eV": 0.05, "nearest_neighbours_A": "2 Ni at 2.37, 1 Ni at 2.39", "distance_beyond_the_edge's_row_A": -1.39, "height_over_the_edge's_row_A": 1.92, "most_displaced_atom_of_the_slab": "Ni, by 0.03 Å", "adatom's_Bader_charge_e": 0.93, "adatom's_Hirshfeld_moment_muB_along_the_top_layer's": -0.03, "change_in_the_work_function_eV": -0.23, "atoms_around_the_adatom_A": "Al 0.00 0.00 0.00; Ni 1.28 0.34 -1.96; Ni -1.28 0.34 -1.96; Ni 0.00 -1.78 -1.60; Ni 0.00 2.44 -2.37; Ni 2.51 -1.74 -1.59; Ni -2.51 -1.74 -1.59; Ni 0.00 0.61 -4.10; Ni 1.25 -1.55 -3.68; Ni -1.26 -1.55 -3.68"}, "saddle of the descent by a hop": {"energy_over_the_terrace_site_eV": 0.491, "nearest_neighbours_A": "2 Ni at 2.33", "distance_beyond_the_edge's_row_A": 0.99, "height_over_the_edge's_row_A": 1.7, "most_displaced_atom_of_the_slab": "Ni, by 0.02 Å", "adatom's_Bader_charge_e": 0.82, "adatom's_Hirshfeld_moment_muB_along_the_top_layer's": -0.06, "change_in_the_work_function_eV": -0.24, "adatom's_rough_share_of_the_motion_along_the_path": 0.98, "atoms_around_the_adatom_A": "Al 0.00 0.00 0.00; Ni -1.26 0.64 -1.85; Ni 1.26 0.64 -1.85; Ni 0.00 2.72 -2.22; Ni -1.26 -1.29 -3.41; Ni 1.26 -1.29 -3.41; Ni 0.00 0.83 -3.94"}, "saddle of the descent by exchange": {"energy_over_the_terrace_site_eV": 0.373, "nearest_neighbours_A": "1 Ni at 2.29, 1 Ni at 2.31, 1 Ni at 2.45, 1 Ni at 2.57", "distance_beyond_the_edge's_row_A": -0.71, "height_over_the_edge's_row_A": 1.41, "most_displaced_atom_of_the_slab": "Ni, by 0.98 Å, with its neighbours 1 Ni at 2.25, 1 Al at 2.29, 1 Ni at 2.35, 1 Ni at 2.49 Å", "adatom's_Bader_charge_e": 1.08, "adatom's_Hirshfeld_moment_muB_along_the_top_layer's": -0.04, "change_in_the_work_function_eV": -0.17, "adatom's_rough_share_of_the_motion_along_the_path": 0.34, "atoms_around_the_adatom_A": "Al 0.00 0.00 0.00; Ni -0.73 -1.84 -1.15; Ni 1.02 1.24 -1.66; Ni -1.52 1.11 -1.57; Ni 2.10 -0.93 -1.16; Ni -2.89 -0.92 -1.17; Ni 0.93 -0.79 -3.25; Ni -1.53 -0.78 -3.26; Ni -0.29 3.24 -2.03; Ni 3.48 1.12 -1.61; Ni -0.29 1.37 -3.74"}, "site at the step's foot": {"energy_over_the_terrace_site_eV": -0.898, "nearest_neighbours_A": "2 Ni at 2.40, 1 Ni at 2.44, 2 Ni at 2.48", "distance_beyond_the_edge's_row_A": 2.18, "height_over_the_edge's_row_A": -0.03, "most_displaced_atom_of_the_slab": "Ni, by 0.08 Å", "adatom's_Bader_charge_e": 1.19, "adatom's_Hirshfeld_moment_muB_along_the_top_layer's": -0.08, "change_in_the_work_function_eV": -0.09, "atoms_around_the_adatom_A": "Al 0.00 0.00 0.00; Ni 1.30 0.21 -2.01; Ni -1.30 0.21 -2.01; Ni 0.00 -1.90 -1.53; Ni 1.26 2.10 -0.36; Ni -1.26 2.10 -0.36; Ni 0.00 2.35 -2.46; Ni 2.52 -1.91 -1.59; Ni -2.52 -1.91 -1.59"}, "saddle along the step's foot": {"energy_over_the_terrace_site_eV": -0.53, "nearest_neighbours_A": "1 Ni at 2.29, 1 Ni at 2.47, 2 Ni at 2.51", "distance_beyond_the_edge's_row_A": 2.59, "height_over_the_edge's_row_A": -0.07, "most_displaced_atom_of_the_slab": "Ni, by 0.19 Å", "adatom's_Bader_charge_e": 1.06, "adatom's_Hirshfeld_moment_muB_along_the_top_layer's": -0.08, "change_in_the_work_function_eV": -0.11, "adatom's_rough_share_of_the_motion_along_the_path": 0.95, "atoms_around_the_adatom_A": "Al 0.00 0.00 0.00; Ni 0.00 0.67 -2.19; Ni 0.00 2.43 -0.43; Ni -1.25 -1.49 -1.58; Ni 1.25 -1.50 -1.58; Ni -2.51 0.61 -1.98; Ni 2.51 0.61 -1.99; Ni -2.50 2.52 -0.43; Ni 2.50 2.52 -0.43; Ni 0.00 -3.64 -1.21; Ni -1.26 2.77 -2.52; Ni 1.26 2.77 -2.52; Ni 0.00 -1.20 -3.80"}}, "clean_surface": {"work_function_eV": {"RPBE": 4.68, "r²SCAN+rVV10": 4.78}, "largest_Hirshfeld_moment_of_an_atom_muB": {"RPBE": 0.77, "r²SCAN+rVV10": 0.92}}, "free_atom": {"moment_muB": {"RPBE": 1.0, "r²SCAN+rVV10": 1.0}}, "run_times": ["r²SCAN+rVV10 relaxation of a bulk metal in the DFT code (1 atoms): 9 s on 8 vCPUs (AMD EPYC).", "r²SCAN+rVV10 relaxation of a clean slab (80 atoms): 1,512 s on 16 vCPUs (Intel Xeon 6975P-C).", "RPBE relaxation of a bulk metal in the DFT code (1 atoms): 8 s on 8 vCPUs (AMD EPYC).", "RPBE relaxation of a clean slab, 2 runs (80 atoms): 69 to 337 s each on 16 vCPUs (AMD EPYC).", "search for sites and paths on the learned potential PET-OMat-S v1.0.0 (81 atoms): 328 s on 8 vCPUs (AMD EPYC).", "RPBE single points that steer the search in the DFT code, 7 runs (81 atoms): 97 to 319 s each on 16 vCPUs (AMD EPYC, AMD EPYC 9755, Intel Xeon).", "search for sites and paths on the learned potential PET-OMat-S v1.0.0, corrected to the DFT points so far, 4 runs (81 atoms): 130 to 395 s each on 8 vCPUs (AMD EPYC, Intel Xeon).", "RPBE points that settle a minimum, and its search for lower states, in the DFT code, 4 runs (81 atoms): 258 to 741 s each on 16 vCPUs (AMD EPYC, Intel Xeon).", "RPBE points that settle a saddle, and its search for lower states, in the DFT code, 4 runs (81 atoms): 622 to 698 s each on 16 vCPUs (AMD EPYC, Intel Xeon).", "RPBE single point of a clean slab, with the search for lower states, in the DFT code (80 atoms): 314 s on 16 vCPUs (AMD EPYC).", "RPBE states of a free atom in the DFT code (1 atoms): 41 s on 8 vCPUs (AMD EPYC).", "RPBE single points for the adatom's vibrations in the DFT code, 6 runs (81 atoms): 367 to 685 s each on 16 vCPUs (AMD EPYC, AMD EPYC 9755, Intel Xeon).", "r²SCAN+rVV10 single point of a clean slab, with the search for lower states, in the DFT code (80 atoms): 855 s on 16 vCPUs (Intel Xeon).", "r²SCAN+rVV10 states of a free atom in the DFT code (1 atoms): 249 s on 8 vCPUs (AMD EPYC).", "r²SCAN+rVV10 points that settle a minimum, and its search for lower states, in the DFT code, 3 runs (81 atoms): 642 to 932 s each on 16 vCPUs (AMD EPYC, Intel Xeon).", "r²SCAN+rVV10 points that settle a saddle, and its search for lower states, in the DFT code, 4 runs (81 atoms): 1,011 to 1,960 s each on 16 vCPUs (AMD EPYC, Intel Xeon).", "r²SCAN+rVV10 points that settle a minimum, and its search for lower states, in the DFT code (81 atoms): 68 s on one H100."]}